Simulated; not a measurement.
{"formula": "KCu2TcBr8", "space_group": "P-1", "property": "relaxed structure and formation energy", "method": {"name": "r²SCAN+U+rVV10 (U = 3 eV on Cu)", "program": "dft", "known_error": "On oxides, oxysalts and halides of mono- and divalent Cu in our tests, each left out of the fit of its elements' energies, it missed measured formation enthalpies by 0.02 eV per atom on average. Its competing phases and elements may have used any of our builds. Put on one zero, their energies agreed within 0.13 meV per atom in nine of ten, but about one magnetic run in fifty ended in another state."}, "notes": ["A learned potential took the relaxation's first steps, and DFT finished it. No distortion of lower symmetry was looked for, except any that an order of spins or orbitals brings, so the crystal may be unstable against one.", "The hull is built from a list of measured and predicted phases of these elements, in the same method. Most of those were relaxed by a learned potential and then loosely by DFT, which in a few left the potential's cell as it was.", "The energies of the metals with a U, and of O₂, F₂ and Cl₂, each have a shift that is fitted to measured formation enthalpies.", "The density takes Tc's mass number as 98.", "A label such as Br1 counts that element's sites, in the structure's order.", "Our list of phases has no other structure of this formula, so none was compared.", "Technetium has no stable isotope, so this crystal is radioactive.", "Its gap is called direct or indirect in the zone of the magnetic cell, which is twice as large as the crystal's primitive cell and folds its bands.", "r²SCAN+U+rVV10 can choose the wrong magnetic order, or give one to a crystal that really has none."], "caution": "Some of these results are doubtful; see the notes after them.", "values": {"formation_energy_eV_per_atom": -0.749, "energy_above_hull_meV_per_atom": 45, "band_gap_eV": 0.29, "gap_is_direct": true, "least_direct_gap_eV": 0.29, "density_g_per_cm3": 4.4, "volume_Å3_per_atom": 28.43, "magnetic_order": "antiferromagnetic", "kind_of_order_is_decided_in_this_method": true, "net_moment_μB_per_formula_unit": 0.0, "dimensions_of_bonding": 3, "is_polar": false, "nearest_neighbours_Å": {"Cu–Br": 2.36, "Tc–Br": 2.48, "K–Br": 3.22}, "neighbours": {"K": "8 Br at 3.22 to 3.78 Å [2 more Br at 4.19 Å]", "Cu": "4 Br at 2.36 to 2.57 Å [CuBr₄, with angles of 96 to 145°]", "Tc": "6 Br (2 at 2.48, 2 at 2.53 and 2 at 2.55 Å) [TcBr₆ octahedron]", "Br1": "1 Tc at 2.55 Å, 1 Cu at 2.57 Å (Tc–Br–Cu 118°) and 1 K at 3.44 Å", "Br2": "1 Tc at 2.48 Å and 1 K at 3.22 Å", "Br3": "1 Cu at 2.39 Å and 1 Tc at 2.53 Å (Cu–Br–Tc 106°)", "Br4": "2 Cu at 2.36 and 2.43 Å (84° apart) and 2 K at 3.38 and 3.78 Å"}, "shortest_distances_of_other_pairs_Å": {"Cu–Cu": 3.2, "Cu–Tc": 3.94}, "lowest_mixture_of_other_formulas": [{"formula": "K2TcBr6", "space_group": "P2_1/c", "share_of_atoms": 0.375, "formation_energy_eV_per_atom": -1.272, "structure_is_by_analogy": true}, {"formula": "Cu3Br4", "space_group": "P-43m", "share_of_atoms": 0.292, "formation_energy_eV_per_atom": -0.489, "structure_is_from": "OQMD"}, {"formula": "TcBr4", "space_group": "Pbca", "share_of_atoms": 0.208, "formation_energy_eV_per_atom": -0.566, "structure_is_from": "the Materials Project"}, {"formula": "CuBr2", "space_group": "C2/m", "share_of_atoms": 0.125, "formation_energy_eV_per_atom": -0.451, "structure_is_from": "the Materials Project"}], "energy_above_that_mixture_meV_per_atom": 45}, "structure": {"cell": {"a": 6.36, "b": 6.722, "c": 8.542, "alpha": 71.74, "beta": 80.64, "gamma": 82.97}, "sites": [["K", "1a", 0, 0, 0], ["Cu", "2i", 0.475, 0.5234, 0.8116], ["Tc", "1g", 0, 0.5, 0.5], ["Br", "2i", 0.0811, 0.5155, 0.7789], ["Br", "2i", 0.1558, 0.8424, 0.3618], ["Br", "2i", 0.3575, 0.2998, 0.4599], ["Br", "2i", 0.5029, 0.7774, 0.9551]], "relaxed_in": "r²SCAN+U+rVV10 (U = 3 eV on Cu)", "before_relaxation": {"source": "a calculated one from the Alexandria database", "space_group": "P-1", "cell": {"a": 6.517, "b": 7.216, "c": 8.806, "alpha": 70.77, "beta": 82.24, "gamma": 84.7}, "sites": [["K", "1a", 0, 0, 0], ["Cu", "2i", 0.4764, 0.522, 0.8168], ["Tc", "1g", 0, 0.5, 0.5], ["Br", "2i", 0.1043, 0.4899, 0.7735], ["Br", "2i", 0.1522, 0.8276, 0.3698], ["Br", "2i", 0.344, 0.3218, 0.4441], ["Br", "2i", 0.4877, 0.7676, 0.9549]]}}, "notes_on_the_results": {"notes": ["Through its 4 Br, Cu shares an edge with 1 Cu, and corners with 2 Tc. Through its 6 Br, Tc shares corners with 4 Cu. That count leaves out K.", "The formation energy is relative to bcc K, Cu's fitted energy, hcp Tc and solid Br₂.", "Occupations of the d shells' natural orbitals, out of 1 for each spin, with U = 3 eV on Cu: Cu, majority 1.00 × 3, 0.99 × 2 and minority 1.00 × 2, 0.99 × 2, 0.77.", "The electrons with a U may settle in several states, and this is the lowest that a search found in this cell.", "The crystal has moments on Tc, which has no U, and in our tests on such compounds so narrow a gap in r²SCAN+U+rVV10 was typically a seventh of HSE06's."]}, "run_times": {"relaxation_and_ground_state": ["The learned potential PET-MAD, first guess at the structure, which DFT may not use (12 atoms): 7 s on 4 vCPUs (AMD EPYC).", "r²SCAN+U+rVV10 single point, 37 runs: from 6 s (12 atoms, 60 k-points, light settings) to 1.8 min (24 atoms, 140 k-points, spin-polarised) on 16 vCPUs (Intel Xeon), summing to 15 min.", "r²SCAN+U+rVV10 search for the lowest filling of the orbitals (12 atoms, 8 k-points, spin-polarised, light settings): 80 s on 4 vCPUs (Intel Xeon).", "r²SCAN+U+rVV10 search for the lowest filling of the orbitals (24 atoms, 6 k-points, spin-polarised, light settings): 20 s on 16 vCPUs (Intel Xeon).", "r²SCAN+U+rVV10 relaxation, 2 runs (spin-polarised): 72 s (12 atoms, 120 k-points, 7 steps) and 3.4 min (24 atoms, 140 k-points, 6 steps) on 16 vCPUs (Intel Xeon).", "r²SCAN+U+rVV10 single point with band energies, 2 runs (24 atoms, 140 k-points, spin-polarised): 99 s (bands at 46 k-points) and 3.5 min (bands at 124 k-points) on 16 vCPUs (Intel Xeon).", "Together these used 6.9 vCPU-hours."]}}